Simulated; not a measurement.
{"formula": "K4ZnO3", "space_group": "P-1", "property": "orbital make-up of the electronic states", "method": {"name": "r²SCAN, with Löwdin's projections of the states", "program": "our DFT code", "known_error": "In our tests on 61 crystals, our DFT code and VASP agreed within 0.05 eV on a centre and 1 point on a share nine times in ten, but another choice of orbitals often changes a share by 10 to 60% of itself, and typically moves a centre by 0.1 eV, or by 0.3 for an early metal's d and 0.7 for a metal's p."}, "notes": ["Our DFT code projects the states on free atoms' orbitals, made orthogonal by Löwdin's method, and our own script averages over energy, so counts and shares are approximate.", "A shell's centre is the mean energy of the middle 80% of its filled states, over all its element's atoms, and its marks are the means around their 10% and 90% points. Its count includes its share of the bonds, so a formally empty shell has one too.", "What a shell has below the lowest energy that is counted, as in the 2s bands of N, O and F, is left out, so its count can be short.", "In our tests against measurement (in arXiv:1505.05245 and arXiv:2007.11150), r²SCAN put the d states of Zn and Cd 1.6 to 3.2 eV too high.", "Energies are from the valence-band top, and states are counted down to −12 eV, or −17 for K 3p and Zn 3d. A shell may have gaps between its marks, so its centre is a mean and needn't be a level. Weight in a distant band can pull a mark far out, and the centre too.", "The shares of the highest filled and the lowest empty state are means over any states that are degenerate with them. Those within 0.3 eV can differ, since a flatter band nearby can outweigh that state.", "The remaining notes are on the crystal's structure and ground state.", "The gap of an oxide of Zn, Cd, In or tetravalent Sn in r²SCAN is often half the real one."], "caution": "Some of these results are doubtful; see the notes after them.", "values": {"filled_shells": {"K 3p": {"electrons_per_atom": 6.0, "centre_eV": -13.23, "lower_mark_eV": -13.7, "upper_mark_eV": -12.8}, "Zn 3d": {"electrons_per_atom": 9.9, "centre_eV": -5.07, "lower_mark_eV": -5.2, "upper_mark_eV": -3.6}, "O 2p": {"electrons_per_atom": 5.3, "centre_eV": -1.06, "lower_mark_eV": -3.0, "upper_mark_eV": -0.2}}, "shares_within_0.3_eV_of_the_valence_band_top_percent": {"O 2p": 84, "Zn 3d": 11, "the rest": 5}, "shares_within_0.3_eV_of_the_conduction_band_bottom_percent": {"O 2p": 9, "Zn 3d": 2, "the rest": 90}, "shares_of_the_highest_filled_state_percent": {"O 2p": 85, "Zn 3d": 11, "the rest": 4}, "shares_of_the_lowest_empty_state_percent": {"O 2p": 5, "Zn 3d": 2, "the rest": 93}}, "structure": {"cell": {"a": 6.916, "b": 8.788, "c": 10.927, "alpha": 77.59, "beta": 89.22, "gamma": 70.69}, "sites": [["K", "2i", 0.0086, 0.4672, 0.1985], ["K", "2i", 0.1218, 0.9103, 0.6669], ["K", "2i", 0.1273, 0.0838, 0.8836], ["K", "2i", 0.1892, 0.3553, 0.584], ["K", "2i", 0.2784, 0.6565, 0.9869], ["K", "2i", 0.3383, 0.1235, 0.3782], ["K", "2i", 0.395, 0.8652, 0.2057], ["K", "2i", 0.4782, 0.5575, 0.7046], ["Zn", "2i", 0.2137, 0.7196, 0.4399], ["Zn", "2i", 0.3337, 0.2304, 0.0608], ["O", "2i", 0.0586, 0.6794, 0.5806], ["O", "2i", 0.1058, 0.1585, 0.1088], ["O", "2i", 0.142, 0.6875, 0.2828], ["O", "2i", 0.3541, 0.3634, 0.9031], ["O", "2i", 0.4255, 0.8015, 0.4673], ["O", "2i", 0.4425, 0.8343, 0.8179]], "relaxed_in": "r²SCAN", "starting_structure": "a calculated one from the Materials Project"}, "ground_state": {"method": "r²SCAN", "program": "our DFT code", "energy_above_hull_meV_per_atom": 0, "magnetic_order": "none"}, "notes_on_the_results": {"notes": ["The highest energy at which K 3p holds most of the states is −12.64 eV, and the next band begins 7.40 eV above that.", "The rest of the states lies in shells that aren't named, such as most elements' outer s, or in no orbital, as between the atoms. At the conduction-band bottom it is so large that the named shells are a poor description. Most metals' empty p shells aren't projected on, so their neighbours' counts and shares take in part of that weight."]}, "run_times": {"this_property": ["Our DFT code, r²SCAN single point with density of states (32 atoms, 36 k-points, 378-point k-mesh for the density of states): 2.4 min on 16 vCPUs (AMD EPYC)."]}}